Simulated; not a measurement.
{"formula": "Pd2Cu2Sb", "space_group": "R-3m", "property": "optical response and colour of a metal", "method": {"name": "r²SCAN", "program": "dft", "known_error": "In our tests on 21 metals, its reflectance near 633 nm missed the measured one by 4 percentage points in the median, but by 19 to 28 in copper, TiN and AuAl₂, and in an earlier test by 38 in VN."}, "notes": ["The spectrum is that of independent particles, without local fields or spin–orbit coupling. The free electrons' damping isn't calculated, but taken as 0.1 eV. The transitions between bands are smeared by 0.1 eV, and their lifetimes, which would smooth peaks and dips, are left out.", "A reflectance is a flat surface's at normal incidence, and the colour is that of its mirror reflection in daylight. They and ε are means over polarisations. The film is free-standing and has that mean ε, and the sunlight is AM1.5G. The sphere is far smaller than the wavelength, and a value for a range is a mean over photon energy.", "r²SCAN puts the filled d bands of Cu too high, so any transitions from them begin too low, in a true metal by some tenths of an eV.", "The lowest plasmon is taken as the first energy at which ε₁ rises through zero with an ε₂ under 2, or under 5 if that zero is sharp. The strongest peak of energy loss can lie far higher. Over 8 eV ε₁ often grazes zero, so the plasmon can be many eV wide, and another zero could have counted. Its energy hasn't been tested against measurement."], "values": {"unscreened_plasma_energy_of_free_electrons_eV": 6.86, "least_unscreened_plasma_energy_over_polarisations_eV": 5.79, "polarisation_of_plasmon_and_onset": "across c", "lowest_plasmon_eV": 13.29, "interband_onset_eV": null, "reflectance_percent": {"450 nm": 39, "550 nm": 44, "633 nm": 58, "650 nm": 61}, "permittivity_at_633_nm": {"ε1": -5.6, "ε2": 7.9}, "interband_ε2": {"0.5 eV": 35, "0.75 eV": 27, "1 eV": 16, "1.25 eV": 12, "1.5 eV": 9.4, "2 eV": 7.3, "3 eV": 8.8, "5 eV": 7.1}, "plasmonic_quality_−ε1/ε2_at_633_nm": 0.7, "colour_CIELAB": {"L*": 74, "a*": 8, "b*": 8, "C*": 11}, "sunlight_absorbed_by_an_opaque_piece_percent": 34, "daylight_through_a_10_nm_film_percent": 46, "width_of_hyperbolic_range_eV": 0.0, "absorption_of_a_small_sphere_in_water_um2_per_um3": {"400 to 700 nm": 27, "700 to 1350 nm": 4.7}, "mean_interband_ε2_from_800_to_2500_nm": 19}, "structure": {"cell": {"a": 4.327, "c": 13.865}, "sites": [["Pd", "6c", 0, 0, 0.3999], ["Cu", "6c", 0, 0, 0.19], ["Sb", "3a", 0, 0, 0]], "relaxed_in": "r²SCAN", "starting_structure": "a calculated one from the Alexandria database"}, "ground_state": {"method": "r²SCAN", "program": "dft", "energy_above_hull_meV_per_atom": 88, "magnetic_order": "none"}, "notes_on_the_results": {"notes": ["The free electrons' plasma energy is 6.86 eV (7.3 across c and 5.8 along c). The plasmon is given for light polarised across c, where the crystal conducts best. That polarisation's ε₁ first rises through zero at 2.52 eV, but with an ε₂ of 7.7 that is too damped to count as a plasmon. The lowest zero that is sharp, or has little loss, is the plasmon at 13.29 eV.", "Up to 8 eV, the mean ε₂ of the transitions between bands has a local peak of 10 at 3.3 eV. For light polarised across c, the ε₂ of the transitions between bands is already over 1 at 0.3 eV, the lowest energy that is looked at, so no onset is given. A clear window, in which it stays under 1 just above the plasmon, is looked for only where the plasmon lies under 5 eV.", "At 633 nm, depending on the polarisation, it reflects 59% across c and 57% along c, a contrast of 2 points.", "The absorption of a small sphere of it in water has no strong, clear peak between 0.5 and 5 eV, but rises to 65 μm² per μm³ by 5 eV. The sphere's plasmon needs ε₁ near −3.5 and a small ε₂.", "From 3.86 eV to 5.05 eV, ε₁ is negative for one polarisation and positive for another, and that is the widest of several such stretches. But to count as hyperbolic it has to be larger in size than ε₂ in both, and no such range is 0.05 eV wide. Within that stretch it comes nearest at 4.87 eV, where ε is −1.0 + 7.1i across c and 1.2 + 8.5i along c."]}, "run_times": {"this_property": ["r²SCAN single point with independent-particle optics (5 atoms, 800 k-points, 80 bands, k·p interpolation between the k-points): 49 s on 4 vCPUs (AMD EPYC)."]}}